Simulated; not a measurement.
{"material": "amorphous Hf₀.₈Sr₀.₂O₁.₈ on 4H-SiC", "family": "amorphous insulators on GaN and silicon carbide", "design": {"channel": "4H-SiC", "host": "Hf", "guest": "Sr", "share": 0.2, "nitrogen": 0}, "what": "one periodic stack of amorphous Hf₀.₈Sr₀.₂O₁.₈ and 4H-SiC(0001), with two interfaces", "formula": "Hf28Sr7C120H24O75Si120", "method": "Quenched from the melt with the learned potential PET-MAD, and partly relaxed in r²SCAN with the channel's inner planes held. The barriers use this stack's line-up, HSE06 edges for the channel, and dielectric-dependent PBE0 edges for the vibrating glass. The channel is two mirrored halves, whose backs are capped with hydrogen and face each other across a gap.", "check_against_measurements": {"summary": "Barriers for holes were compared with 18 photoemission values from three groups, mostly of simple oxides on GaN. A change of insulator within one group's values was 0.63 eV off, against 1.03 eV for predicting no change, but among the metal oxides alone it was hardly better than predicting no change. Barriers for electrons failed the same check (1.6 eV off, no better than no change), and oxynitrides, the interface's own dipole and the other properties are unchecked.", "properties": {"barrier for holes": {"bar": "missed, with an error in a change of 0.63 eV, where 0.5 was allowed and predicting no change gives 1.03", "least_change_taken_as_resolved": "0.65 eV"}}, "failed": {"barrier for electrons": "an error in a change of 1.63 eV, against a bar of 0.50 and 1.60 for predicting no change"}}, "known_limit": "Against 12 measured cases on GaN and SiC, ten of this method's conduction edges were within about 0.8 eV, as often high as low. MgO's was about 3 eV too low, and that of an oxide of Al and Ti 1.5 eV too high. So a change in the barrier for electrons between insulators was no better than predicting none.", "caveats": ["By our own rule, a cell is partly crystallised if its cations' strongest Bragg peak is over half a perfect crystal's. Glassy ones have 0.15 to 0.4 of it, and some lie between.", "The hybrid's gaps of these glasses can miss those of real films by about 2 eV either way. Silica's is 9.9 eV against a measured 8.9 (Afanas'ev and Stesmans, 2000), and MgO's barriers on GaN are 2.3 eV for holes and 0.1 for electrons, against a measured 1.2 and 2.8 (Supardan and colleagues, 2019)."], "against_photoemission": "This very pair wasn't compared. In the check's HfO₂ on 4H-SiC, the insulator's conduction edge over the channel's valence edge is 0.23 eV above one group's measured value, and the barrier for holes is 0.57 eV above one group's measured value. This design may miss by another amount.", "quench_ps": 13.8, "partly_crystallised": false, "strongest_bragg_peak_of_the_cations": 0.287, "barriers_ev": {"electrons": 0.387, "holes": 2.813}, "r2scan_gap_at_one_k_point_ev": 2.536, "largest_force_left_ev_angstrom": 0.106, "structure_from_learned_potential": {"lattice_angstrom": [[9.228, 5.328, 0.0], [-9.228, 5.328, 0.0], [0.0, 0.0, 45.543]], "sites_fractional": [["Si", 0.9917, 0.5026, 0.6015], ["Si", 0.1662, 0.8344, 0.6006], ["Si", 0.9979, 0.999, 0.6012], ["Si", 0.1655, 0.3356, 0.6025], ["Si", 0.3381, 0.6757, 0.6025], ["Si", 0.3341, 0.1719, 0.6015], ["Si", 0.497, 0.5005, 0.6033], ["Si", 0.6648, 0.8348, 0.6018], ["Si", 0.5034, 0.0035, 0.6013], ["Si", 0.6656, 0.3378, 0.6022], ["Si", 0.8308, 0.6697, 0.6017], ["Si", 0.8331, 0.1679, 0.6015], ["C", 0.1661, 0.6669, 0.5885], ["C", 0.3345, 0.0037, 0.5881], ["C", 0.1647, 0.1684, 0.5882], ["C", 0.332, 0.5033, 0.5892], ["C", 0.5015, 0.8366, 0.5871], ["C", 0.4989, 0.3363, 0.5881], ["C", 0.6634, 0.6672, 0.5886], ["C", 0.8324, 0.0001, 0.5878], ["C", 0.6682, 0.1716, 0.5882], ["C", 0.8295, 0.5038, 0.587], ["C", 0.9985, 0.8342, 0.5876], ["C", 0.9997, 0.3371, 0.5886], ["Si", 0.1667, 0.6664, 0.5467], ["Si", 0.3337, 0.0009, 0.5466], ["Si", 0.1662, 0.167, 0.5465], ["Si", 0.3331, 0.5006, 0.5471], ["Si", 0.5003, 0.8336, 0.5462], ["Si", 0.4999, 0.334, 0.5467], ["Si", 0.6657, 0.6663, 0.5468], ["Si", 0.833, 0.9997, 0.5464], ["Si", 0.667, 0.1677, 0.5467], ["Si", 0.8325, 0.5007, 0.5462], ["Si", 0.9994, 0.8332, 0.5463], ["Si", 0.0001, 0.3341, 0.5468], ["C", 0.1667, 0.5, 0.5327], ["C", 0.3333, 0.8333, 0.5327], ["C", 0.1667, 1.0, 0.5327], ["C", 0.3333, 0.3333, 0.5327], ["C", 0.5, 0.6667, 0.5327], ["C", 0.5, 0.1667, 0.5327], ["C", 0.6667, 0.5, 0.5327], ["C", 0.8333, 0.8333, 0.5327], ["C", 0.6667, 1.0, 0.5327], ["C", 0.8333, 0.3333, 0.5327], ["C", 0.0, 0.6667, 0.5327], ["C", 0.0, 0.1667, 0.5327], ["Si", 0.1667, 0.5, 0.4912], ["Si", 0.3333, 0.8333, 0.4912], ["Si", 0.1667, 1.0, 0.4912], ["Si", 0.3333, 0.3333, 0.4912], ["Si", 0.5, 0.6667, 0.4912], ["Si", 0.5, 0.1667, 0.4912], ["Si", 0.6667, 0.5, 0.4912], ["Si", 0.8333, 0.8333, 0.4912], ["Si", 0.6667, 1.0, 0.4912], ["Si", 0.8333, 0.3333, 0.4912], ["Si", 0.0, 0.6667, 0.4912], ["Si", 0.0, 0.1667, 0.4912], ["C", 0.1667, 0.6667, 0.4773], ["C", 0.3333, 0.0, 0.4773], ["C", 0.1667, 0.1667, 0.4773], ["C", 0.3333, 0.5, 0.4773], ["C", 0.5, 0.8333, 0.4773], ["C", 0.5, 0.3333, 0.4773], ["C", 0.6667, 0.6667, 0.4773], ["C", 0.8333, 0.0, 0.4773], ["C", 0.6667, 0.1667, 0.4773], ["C", 0.8333, 0.5, 0.4773], ["C", 0.0, 0.8333, 0.4773], ["C", 0.0, 0.3333, 0.4773], ["Si", 0.1667, 0.6667, 0.4359], ["Si", 0.3333, 0.0, 0.4359], ["Si", 0.1667, 0.1667, 0.4359], ["Si", 0.3333, 0.5, 0.4359], ["Si", 0.5, 0.8333, 0.4359], ["Si", 0.5, 0.3333, 0.4359], ["Si", 0.6667, 0.6667, 0.4359], ["Si", 0.8333, 0.0, 0.4359], ["Si", 0.6667, 0.1667, 0.4359], ["Si", 0.8333, 0.5, 0.4359], ["Si", 0.0, 0.8333, 0.4359], ["Si", 0.0, 0.3333, 0.4359], ["C", 1.0, 0.5, 0.4222], ["C", 0.1667, 0.8333, 0.4222], ["C", 0.0, 0.0, 0.4222], ["C", 0.1667, 0.3333, 0.4222], ["C", 0.3333, 0.6667, 0.4222], ["C", 0.3333, 0.1667, 0.4222], ["C", 0.5, 0.5, 0.4222], ["C", 0.6667, 0.8333, 0.4222], ["C", 0.5, 1.0, 0.4222], ["C", 0.6667, 0.3333, 0.4222], ["C", 0.8333, 0.6667, 0.4222], ["C", 0.8333, 0.1667, 0.4222], ["Si", 1.0, 0.5, 0.3806], ["Si", 0.1667, 0.8333, 0.3806], ["Si", 0.0, 0.0, 0.3806], ["Si", 0.1667, 0.3333, 0.3806], ["Si", 0.3333, 0.6667, 0.3806], ["Si", 0.3333, 0.1667, 0.3806], ["Si", 0.5, 0.5, 0.3806], ["Si", 0.6667, 0.8333, 0.3806], ["Si", 0.5, 1.0, 0.3806], ["Si", 0.6667, 0.3333, 0.3806], ["Si", 0.8333, 0.6667, 0.3806], ["Si", 0.8333, 0.1667, 0.3806], ["C", 0.1667, 0.6667, 0.3667], ["C", 0.3333, 0.0, 0.3667], ["C", 0.1667, 0.1667, 0.3667], ["C", 0.3333, 0.5, 0.3667], ["C", 0.5, 0.8333, 0.3667], ["C", 0.5, 0.3333, 0.3667], ["C", 0.6667, 0.6667, 0.3667], ["C", 0.8333, 0.0, 0.3667], ["C", 0.6667, 0.1667, 0.3667], ["C", 0.8333, 0.5, 0.3667], ["C", 0.0, 0.8333, 0.3667], ["C", 0.0, 0.3333, 0.3667], ["H", 0.1667, 0.6667, 0.3432], ["H", 0.3333, 0.0, 0.3432], ["H", 0.1667, 0.1667, 0.3432], ["H", 0.3333, 0.5, 0.3432], ["H", 0.5, 0.8333, 0.3432], ["H", 0.5, 0.3333, 0.3432], ["H", 0.6667, 0.6667, 0.3432], ["H", 0.8333, 0.0, 0.3432], ["H", 0.6667, 0.1667, 0.3432], ["H", 0.8333, 0.5, 0.3432], ["H", 0.0, 0.8333, 0.3432], ["H", 0.0, 0.3333, 0.3432], ["Si", 0.9937, 0.5024, 0.9988], ["Si", 0.1666, 0.8334, 0.9989], ["Si", 0.0029, 0.0055, 0.9998], ["Si", 0.1635, 0.342, 0.9981], ["Si", 0.3336, 0.6685, 0.9991], ["Si", 0.3355, 0.1674, 0.9999], ["Si", 0.4983, 0.4987, 0.9978], ["Si", 0.6628, 0.8336, 0.0015], ["Si", 0.5047, 0.0051, 0.0001], ["Si", 0.6684, 0.3315, 0.9992], ["Si", 0.8324, 0.6729, 0.9988], ["Si", 0.8373, 0.1686, 0.0024], ["C", 0.1661, 0.6675, 0.0128], ["C", 0.3344, 0.9999, 0.0134], ["C", 0.1686, 0.1727, 0.0124], ["C", 0.3344, 0.5028, 0.013], ["C", 0.4985, 0.8361, 0.0138], ["C", 0.5018, 0.3339, 0.0129], ["C", 0.6644, 0.667, 0.0132], ["C", 0.8336, 0.9989, 0.0144], ["C", 0.6685, 0.168, 0.0146], ["C", 0.8288, 0.5037, 0.0131], ["C", 0.0014, 0.8362, 0.0128], ["C", 0.9993, 0.3381, 0.0144], ["Si", 0.1666, 0.6666, 0.0546], ["Si", 0.3335, 0.9997, 0.055], ["Si", 0.1671, 0.1682, 0.0546], ["Si", 0.3334, 0.5003, 0.0546], ["Si", 0.4993, 0.8336, 0.0554], ["Si", 0.5005, 0.3338, 0.0547], ["Si", 0.6661, 0.666, 0.055], ["Si", 0.8336, 0.9995, 0.0557], ["Si", 0.6667, 0.1671, 0.0556], ["Si", 0.8322, 0.5007, 0.0548], ["Si", 0.0003, 0.8335, 0.0548], ["Si", 0.0005, 0.3348, 0.0553], ["C", 0.1667, 0.5, 0.069], ["C", 0.3333, 0.8333, 0.069], ["C", 0.1667, 1.0, 0.069], ["C", 0.3333, 0.3333, 0.069], ["C", 0.5, 0.6667, 0.069], ["C", 0.5, 0.1667, 0.069], ["C", 0.6667, 0.5, 0.069], ["C", 0.8333, 0.8333, 0.069], ["C", 0.6667, 1.0, 0.069], ["C", 0.8333, 0.3333, 0.069], ["C", 0.0, 0.6667, 0.069], ["C", 0.0, 0.1667, 0.069], ["Si", 0.1667, 0.5, 0.1106], ["Si", 0.3333, 0.8333, 0.1106], ["Si", 0.1667, 1.0, 0.1106], ["Si", 0.3333, 0.3333, 0.1106], ["Si", 0.5, 0.6667, 0.1106], ["Si", 0.5, 0.1667, 0.1106], ["Si", 0.6667, 0.5, 0.1106], ["Si", 0.8333, 0.8333, 0.1106], ["Si", 0.6667, 1.0, 0.1106], ["Si", 0.8333, 0.3333, 0.1106], ["Si", 0.0, 0.6667, 0.1106], ["Si", 0.0, 0.1667, 0.1106], ["C", 0.1667, 0.6667, 0.1244], ["C", 0.3333, 0.0, 0.1244], ["C", 0.1667, 0.1667, 0.1244], ["C", 0.3333, 0.5, 0.1244], ["C", 0.5, 0.8333, 0.1244], ["C", 0.5, 0.3333, 0.1244], ["C", 0.6667, 0.6667, 0.1244], ["C", 0.8333, 0.0, 0.1244], ["C", 0.6667, 0.1667, 0.1244], ["C", 0.8333, 0.5, 0.1244], ["C", 0.0, 0.8333, 0.1244], ["C", 0.0, 0.3333, 0.1244], ["Si", 0.1667, 0.6667, 0.1659], ["Si", 0.3333, 0.0, 0.1659], ["Si", 0.1667, 0.1667, 0.1659], ["Si", 0.3333, 0.5, 0.1659], ["Si", 0.5, 0.8333, 0.1659], ["Si", 0.5, 0.3333, 0.1659], ["Si", 0.6667, 0.6667, 0.1659], ["Si", 0.8333, 0.0, 0.1659], ["Si", 0.6667, 0.1667, 0.1659], ["Si", 0.8333, 0.5, 0.1659], ["Si", 0.0, 0.8333, 0.1659], ["Si", 0.0, 0.3333, 0.1659], ["C", 1.0, 0.5, 0.1796], ["C", 0.1667, 0.8333, 0.1796], ["C", 0.0, 0.0, 0.1796], ["C", 0.1667, 0.3333, 0.1796], ["C", 0.3333, 0.6667, 0.1796], ["C", 0.3333, 0.1667, 0.1796], ["C", 0.5, 0.5, 0.1796], ["C", 0.6667, 0.8333, 0.1796], ["C", 0.5, 1.0, 0.1796], ["C", 0.6667, 0.3333, 0.1796], ["C", 0.8333, 0.6667, 0.1796], ["C", 0.8333, 0.1667, 0.1796], ["Si", 1.0, 0.5, 0.2211], ["Si", 0.1667, 0.8333, 0.2211], ["Si", 0.0, 0.0, 0.2211], ["Si", 0.1667, 0.3333, 0.2211], ["Si", 0.3333, 0.6667, 0.2211], ["Si", 0.3333, 0.1667, 0.2211], ["Si", 0.5, 0.5, 0.2211], ["Si", 0.6667, 0.8333, 0.2211], ["Si", 0.5, 1.0, 0.2211], ["Si", 0.6667, 0.3333, 0.2211], ["Si", 0.8333, 0.6667, 0.2211], ["Si", 0.8333, 0.1667, 0.2211], ["C", 0.1667, 0.6667, 0.235], ["C", 0.3333, 0.0, 0.235], ["C", 0.1667, 0.1667, 0.235], ["C", 0.3333, 0.5, 0.235], ["C", 0.5, 0.8333, 0.235], ["C", 0.5, 0.3333, 0.235], ["C", 0.6667, 0.6667, 0.235], ["C", 0.8333, 0.0, 0.235], ["C", 0.6667, 0.1667, 0.235], ["C", 0.8333, 0.5, 0.235], ["C", 0.0, 0.8333, 0.235], ["C", 0.0, 0.3333, 0.235], ["H", 0.1667, 0.6667, 0.2585], ["H", 0.3333, 0.0, 0.2585], ["H", 0.1667, 0.1667, 0.2585], ["H", 0.3333, 0.5, 0.2585], ["H", 0.5, 0.8333, 0.2585], ["H", 0.5, 0.3333, 0.2585], ["H", 0.6667, 0.6667, 0.2585], ["H", 0.8333, 0.0, 0.2585], ["H", 0.6667, 0.1667, 0.2585], ["H", 0.8333, 0.5, 0.2585], ["H", 0.0, 0.8333, 0.2585], ["H", 0.0, 0.3333, 0.2585], ["Sr", 0.1191, 0.5269, 0.9278], ["O", 0.2663, 0.9652, 0.736], ["O", 0.6696, 0.354, 0.6376], ["O", 0.1635, 0.8382, 0.6361], ["Hf", 0.4881, 0.7687, 0.9301], ["O", 0.4825, 0.4899, 0.6392], ["O", 0.8612, 0.9874, 0.6944], ["O", 0.0424, 0.8622, 0.6922], ["Hf", 0.7251, 0.1802, 0.9369], ["Hf", 0.3538, 0.3599, 0.6715], ["Hf", 0.7124, 0.5178, 0.8191], ["O", 0.3608, 0.9978, 0.6806], ["O", 0.6768, 0.8895, 0.8093], ["Hf", 0.7768, 0.9568, 0.8756], ["Hf", 0.127, 0.7714, 0.718], ["O", 0.4711, 0.4067, 0.8895], ["O", 0.671, 0.6531, 0.7906], ["O", 0.3016, 0.0975, 0.9067], ["Sr", 0.6486, 0.5464, 0.7395], ["O", 0.789, 0.1769, 0.7463], ["O", 0.1692, 0.1637, 0.6841], ["O", 0.6523, 0.8316, 0.9648], ["O", 0.9235, 0.7133, 0.8087], ["O", 0.8848, 0.3079, 0.9086], ["Hf", 0.4683, 0.8668, 0.6703], ["O", 0.6464, 0.7151, 0.91], ["O", 0.8487, 0.4366, 0.8076], ["O", 0.395, 0.8068, 0.8087], ["O", 0.7101, 0.6431, 0.8534], ["O", 0.5171, 0.0166, 0.9628], ["O", 0.975, 0.5087, 0.9644], ["O", 0.2748, 0.1886, 0.8443], ["Hf", 0.4327, 0.2061, 0.8734], ["O", 0.9813, 0.5654, 0.697], ["O", 0.9146, 0.9263, 0.8437], ["O", 0.2045, 0.7222, 0.7621], ["O", 0.8472, 0.1617, 0.6368], ["O", 0.4986, 0.4903, 0.9622], ["O", 0.1124, 0.8383, 0.8562], ["Hf", 0.5168, 0.1637, 0.7059], ["Sr", 0.1552, 0.5323, 0.667], ["Hf", 0.9062, 0.3647, 0.7216], ["Hf", 0.6944, 0.267, 0.7779], ["O", 0.7257, 0.9921, 0.9168], ["O", 0.6057, 0.033, 0.6978], ["O", 0.3275, 0.1798, 0.6377], ["Sr", 0.2946, 0.3074, 0.9323], ["O", 0.5824, 0.0824, 0.7984], ["O", 0.7314, 0.6129, 0.6902], ["O", 0.3554, 0.7004, 0.6384], ["Sr", 0.3342, 0.3212, 0.7987], ["O", 0.4641, 0.3175, 0.7003], ["O", 0.5245, 0.1517, 0.7491], ["Hf", 0.9934, 0.6187, 0.7782], ["O", 0.1734, 0.8413, 0.9625], ["O", 0.9184, 0.8922, 0.8997], ["O", 0.576, 0.8265, 0.8637], ["Hf", 0.7809, 0.3259, 0.8735], ["O", 0.9925, 0.3012, 0.6913], ["Hf", 0.3797, 0.9411, 0.771], ["Hf", 0.8085, 0.5014, 0.6664], ["O", 0.9706, 0.7391, 0.7486], ["O", 0.3939, 0.8714, 0.9144], ["O", 0.7233, 0.3302, 0.697], ["O", 0.6167, 0.2389, 0.9017], ["O", 0.6281, 0.3442, 0.8477], ["O", 0.8075, 0.8964, 0.7538], ["Hf", 0.4969, 0.6947, 0.7978], ["O", 0.6649, 0.8326, 0.638], ["O", 0.5158, 0.9978, 0.6364], ["O", 0.7556, 0.1209, 0.8573], ["O", 0.8262, 0.6755, 0.6382], ["O", 0.9943, 0.0054, 0.9635], ["Hf", 0.146, 0.9942, 0.8283], ["O", 0.9662, 0.5057, 0.6368], ["O", 0.5943, 0.7873, 0.6951], ["O", 0.4975, 0.8264, 0.7516], ["Hf", 0.333, 0.988, 0.9386], ["O", 0.9985, 0.9928, 0.6382], ["Hf", 0.8419, 0.8661, 0.7972], ["O", 0.6751, 0.3114, 0.9629], ["Hf", 0.31, 0.6038, 0.734], ["O", 0.0492, 0.0359, 0.7923], ["O", 0.2792, 0.0006, 0.798], ["O", 0.5819, 0.3729, 0.7874], ["Hf", 0.5433, 0.967, 0.8355], ["O", 0.3635, 0.5951, 0.9036], ["Hf", 0.7657, 0.7936, 0.6712], ["Sr", 0.6771, 0.4896, 0.93], ["O", 0.2942, 0.7369, 0.7012], ["O", 0.8281, 0.6987, 0.962], ["Hf", 0.8281, 0.865, 0.9405], ["O", 0.3287, 0.4925, 0.6996], ["O", 0.1562, 0.359, 0.963], ["O", 0.3984, 0.5387, 0.7658], ["O", 0.3425, 0.1565, 0.9641], ["Hf", 0.6879, 0.9523, 0.7287], ["Hf", 0.982, 0.1535, 0.6654], ["Hf", 0.9179, 0.7485, 0.8705], ["O", 0.4324, 0.0377, 0.8549], ["Hf", 0.1891, 0.9961, 0.6625], ["O", 0.345, 0.6793, 0.9628], ["Hf", 0.5071, 0.5961, 0.8742], ["Sr", 0.0578, 0.024, 0.7354], ["O", 0.8795, 0.5454, 0.8813], ["O", 0.1635, 0.3284, 0.6394], ["O", 0.8326, 0.4577, 0.753], ["O", 0.8399, 0.162, 0.9668], ["O", 0.4324, 0.549, 0.8303], ["O", 0.1027, 0.4687, 0.7418]]}, "structure_after_r2scan": {"lattice_angstrom": [[9.228, 5.328, 0.0], [-9.228, 5.328, 0.0], [0.0, 0.0, 45.543]], "sites_fractional": [["Si", 0.9912, 0.4987, 0.6013], ["Si", 0.1644, 0.8301, 0.6003], ["Si", 0.9954, 0.9959, 0.6008], ["Si", 0.1648, 0.3323, 0.6023], ["Si", 0.337, 0.6709, 0.6016], ["Si", 0.3339, 0.1691, 0.6013], ["Si", 0.4959, 0.4971, 0.6036], ["Si", 0.6645, 0.8322, 0.6026], ["Si", 0.502, 0.9999, 0.6025], ["Si", 0.6644, 0.3349, 0.6021], ["Si", 0.831, 0.6666, 0.6015], ["Si", 0.8323, 0.1661, 0.602], ["C", 0.1652, 0.6636, 0.5883], ["C", 0.3339, 0.0005, 0.5886], ["C", 0.1637, 0.1651, 0.5884], ["C", 0.3314, 0.4997, 0.589], ["C", 0.5016, 0.8346, 0.5876], ["C", 0.4983, 0.334, 0.588], ["C", 0.663, 0.6652, 0.5892], ["C", 0.8305, 0.998, 0.5882], ["C", 0.6665, 0.168, 0.5888], ["C", 0.8291, 0.501, 0.5871], ["C", 0.9976, 0.8319, 0.5874], ["C", 0.9989, 0.3339, 0.5886], ["Si", 0.1664, 0.6656, 0.5466], ["Si", 0.334, 0.0004, 0.5467], ["Si", 0.166, 0.1664, 0.5465], ["Si", 0.3329, 0.4998, 0.5469], ["Si", 0.5006, 0.8336, 0.5464], ["Si", 0.4999, 0.3337, 0.5466], ["Si", 0.6655, 0.666, 0.547], ["Si", 0.8324, 0.9992, 0.5465], ["Si", 0.6666, 0.1669, 0.5469], ["Si", 0.8324, 0.5002, 0.5462], ["Si", 0.9992, 0.8329, 0.5461], ["Si", 0.0, 0.3336, 0.5467], ["C", 0.1667, 0.5, 0.5327], ["C", 0.3333, 0.8333, 0.5327], ["C", 0.1667, 1.0, 0.5327], ["C", 0.3333, 0.3333, 0.5327], ["C", 0.5, 0.6667, 0.5327], ["C", 0.5, 0.1667, 0.5327], ["C", 0.6667, 0.5, 0.5327], ["C", 0.8333, 0.8333, 0.5327], ["C", 0.6667, 1.0, 0.5327], ["C", 0.8333, 0.3333, 0.5327], ["C", 0.0, 0.6667, 0.5327], ["C", 0.0, 0.1667, 0.5327], ["Si", 0.1667, 0.5, 0.4912], ["Si", 0.3333, 0.8333, 0.4912], ["Si", 0.1667, 1.0, 0.4912], ["Si", 0.3333, 0.3333, 0.4912], ["Si", 0.5, 0.6667, 0.4912], ["Si", 0.5, 0.1667, 0.4912], ["Si", 0.6667, 0.5, 0.4912], ["Si", 0.8333, 0.8333, 0.4912], ["Si", 0.6667, 1.0, 0.4912], ["Si", 0.8333, 0.3333, 0.4912], ["Si", 0.0, 0.6667, 0.4912], ["Si", 0.0, 0.1667, 0.4912], ["C", 0.1667, 0.6667, 0.4773], ["C", 0.3333, 0.0, 0.4773], ["C", 0.1667, 0.1667, 0.4773], ["C", 0.3333, 0.5, 0.4773], ["C", 0.5, 0.8333, 0.4773], ["C", 0.5, 0.3333, 0.4773], ["C", 0.6667, 0.6667, 0.4773], ["C", 0.8333, 0.0, 0.4773], ["C", 0.6667, 0.1667, 0.4773], ["C", 0.8333, 0.5, 0.4773], ["C", 0.0, 0.8333, 0.4773], ["C", 0.0, 0.3333, 0.4773], ["Si", 0.1667, 0.6667, 0.4359], ["Si", 0.3333, 0.0, 0.4359], ["Si", 0.1667, 0.1667, 0.4359], ["Si", 0.3333, 0.5, 0.4359], ["Si", 0.5, 0.8333, 0.4359], ["Si", 0.5, 0.3333, 0.4359], ["Si", 0.6667, 0.6667, 0.4359], ["Si", 0.8333, 0.0, 0.4359], ["Si", 0.6667, 0.1667, 0.4359], ["Si", 0.8333, 0.5, 0.4359], ["Si", 0.0, 0.8333, 0.4359], ["Si", 0.0, 0.3333, 0.4359], ["C", 1.0, 0.5, 0.4222], ["C", 0.1667, 0.8333, 0.4222], ["C", 0.0, 0.0, 0.4222], ["C", 0.1667, 0.3333, 0.4222], ["C", 0.3333, 0.6667, 0.4222], ["C", 0.3333, 0.1667, 0.4222], ["C", 0.5, 0.5, 0.4222], ["C", 0.6667, 0.8333, 0.4222], ["C", 0.5, 1.0, 0.4222], ["C", 0.6667, 0.3333, 0.4222], ["C", 0.8333, 0.6667, 0.4222], ["C", 0.8333, 0.1667, 0.4222], ["Si", 1.0, 0.5, 0.3806], ["Si", 0.1667, 0.8333, 0.3806], ["Si", 0.0, 0.0, 0.3806], ["Si", 0.1667, 0.3333, 0.3806], ["Si", 0.3333, 0.6667, 0.3806], ["Si", 0.3333, 0.1667, 0.3806], ["Si", 0.5, 0.5, 0.3806], ["Si", 0.6667, 0.8333, 0.3806], ["Si", 0.5, 1.0, 0.3806], ["Si", 0.6667, 0.3333, 0.3806], ["Si", 0.8333, 0.6667, 0.3806], ["Si", 0.8333, 0.1667, 0.3806], ["C", 0.1667, 0.6667, 0.3667], ["C", 0.3333, 0.0, 0.3667], ["C", 0.1667, 0.1667, 0.3667], ["C", 0.3333, 0.5, 0.3667], ["C", 0.5, 0.8333, 0.3667], ["C", 0.5, 0.3333, 0.3667], ["C", 0.6667, 0.6667, 0.3667], ["C", 0.8333, 0.0, 0.3667], ["C", 0.6667, 0.1667, 0.3667], ["C", 0.8333, 0.5, 0.3667], ["C", 0.0, 0.8333, 0.3667], ["C", 0.0, 0.3333, 0.3667], ["H", 0.1667, 0.6667, 0.3432], ["H", 0.3333, 0.0, 0.3432], ["H", 0.1667, 0.1667, 0.3432], ["H", 0.3333, 0.5, 0.3432], ["H", 0.5, 0.8333, 0.3432], ["H", 0.5, 0.3333, 0.3432], ["H", 0.6667, 0.6667, 0.3432], ["H", 0.8333, 0.0, 0.3432], ["H", 0.6667, 0.1667, 0.3432], ["H", 0.8333, 0.5, 0.3432], ["H", 0.0, 0.8333, 0.3432], ["H", 0.0, 0.3333, 0.3432], ["Si", 0.9961, 0.5012, 0.9989], ["Si", 0.1683, 0.8315, 0.9993], ["Si", 0.0038, 0.0029, 0.0003], ["Si", 0.1657, 0.3381, 0.9984], ["Si", 0.3346, 0.6654, 0.9995], ["Si", 0.3367, 0.1647, 0.0001], ["Si", 0.5004, 0.4969, 0.998], ["Si", 0.6644, 0.8317, 0.0016], ["Si", 0.5063, 0.0035, 0.0009], ["Si", 0.6704, 0.3287, 0.9992], ["Si", 0.8338, 0.6707, 0.9993], ["Si", 0.8391, 0.1673, 0.0027], ["C", 0.1677, 0.6658, 0.0129], ["C", 0.3355, 0.9981, 0.0137], ["C", 0.1699, 0.17, 0.0126], ["C", 0.3358, 0.5003, 0.013], ["C", 0.4997, 0.8338, 0.0137], ["C", 0.5032, 0.3318, 0.0127], ["C", 0.6657, 0.6655, 0.0134], ["C", 0.8345, 0.9973, 0.0145], ["C", 0.6705, 0.1663, 0.0149], ["C", 0.8305, 0.5017, 0.013], ["C", 0.003, 0.8344, 0.013], ["C", 0.0015, 0.3368, 0.0143], ["Si", 0.1668, 0.6662, 0.0547], ["Si", 0.3336, 0.9993, 0.0552], ["Si", 0.1673, 0.1677, 0.0547], ["Si", 0.3336, 0.4998, 0.0546], ["Si", 0.4995, 0.8332, 0.0554], ["Si", 0.5008, 0.3334, 0.0546], ["Si", 0.6661, 0.6657, 0.055], ["Si", 0.8335, 0.9991, 0.0557], ["Si", 0.667, 0.1669, 0.0558], ["Si", 0.8322, 0.5002, 0.0548], ["Si", 0.0005, 0.8332, 0.0549], ["Si", 0.0008, 0.3347, 0.0552], ["C", 0.1667, 0.5, 0.069], ["C", 0.3333, 0.8333, 0.069], ["C", 0.1667, 1.0, 0.069], ["C", 0.3333, 0.3333, 0.069], ["C", 0.5, 0.6667, 0.069], ["C", 0.5, 0.1667, 0.069], ["C", 0.6667, 0.5, 0.069], ["C", 0.8333, 0.8333, 0.069], ["C", 0.6667, 1.0, 0.069], ["C", 0.8333, 0.3333, 0.069], ["C", 0.0, 0.6667, 0.069], ["C", 0.0, 0.1667, 0.069], ["Si", 0.1667, 0.5, 0.1106], ["Si", 0.3333, 0.8333, 0.1106], ["Si", 0.1667, 1.0, 0.1106], ["Si", 0.3333, 0.3333, 0.1106], ["Si", 0.5, 0.6667, 0.1106], ["Si", 0.5, 0.1667, 0.1106], ["Si", 0.6667, 0.5, 0.1106], ["Si", 0.8333, 0.8333, 0.1106], ["Si", 0.6667, 1.0, 0.1106], ["Si", 0.8333, 0.3333, 0.1106], ["Si", 0.0, 0.6667, 0.1106], ["Si", 0.0, 0.1667, 0.1106], ["C", 0.1667, 0.6667, 0.1244], ["C", 0.3333, 0.0, 0.1244], ["C", 0.1667, 0.1667, 0.1244], ["C", 0.3333, 0.5, 0.1244], ["C", 0.5, 0.8333, 0.1244], ["C", 0.5, 0.3333, 0.1244], ["C", 0.6667, 0.6667, 0.1244], ["C", 0.8333, 0.0, 0.1244], ["C", 0.6667, 0.1667, 0.1244], ["C", 0.8333, 0.5, 0.1244], ["C", 0.0, 0.8333, 0.1244], ["C", 0.0, 0.3333, 0.1244], ["Si", 0.1667, 0.6667, 0.1659], ["Si", 0.3333, 0.0, 0.1659], ["Si", 0.1667, 0.1667, 0.1659], ["Si", 0.3333, 0.5, 0.1659], ["Si", 0.5, 0.8333, 0.1659], ["Si", 0.5, 0.3333, 0.1659], ["Si", 0.6667, 0.6667, 0.1659], ["Si", 0.8333, 0.0, 0.1659], ["Si", 0.6667, 0.1667, 0.1659], ["Si", 0.8333, 0.5, 0.1659], ["Si", 0.0, 0.8333, 0.1659], ["Si", 0.0, 0.3333, 0.1659], ["C", 1.0, 0.5, 0.1796], ["C", 0.1667, 0.8333, 0.1796], ["C", 0.0, 0.0, 0.1796], ["C", 0.1667, 0.3333, 0.1796], ["C", 0.3333, 0.6667, 0.1796], ["C", 0.3333, 0.1667, 0.1796], ["C", 0.5, 0.5, 0.1796], ["C", 0.6667, 0.8333, 0.1796], ["C", 0.5, 1.0, 0.1796], ["C", 0.6667, 0.3333, 0.1796], ["C", 0.8333, 0.6667, 0.1796], ["C", 0.8333, 0.1667, 0.1796], ["Si", 1.0, 0.5, 0.2211], ["Si", 0.1667, 0.8333, 0.2211], ["Si", 0.0, 0.0, 0.2211], ["Si", 0.1667, 0.3333, 0.2211], ["Si", 0.3333, 0.6667, 0.2211], ["Si", 0.3333, 0.1667, 0.2211], ["Si", 0.5, 0.5, 0.2211], ["Si", 0.6667, 0.8333, 0.2211], ["Si", 0.5, 1.0, 0.2211], ["Si", 0.6667, 0.3333, 0.2211], ["Si", 0.8333, 0.6667, 0.2211], ["Si", 0.8333, 0.1667, 0.2211], ["C", 0.1667, 0.6667, 0.235], ["C", 0.3333, 0.0, 0.235], ["C", 0.1667, 0.1667, 0.235], ["C", 0.3333, 0.5, 0.235], ["C", 0.5, 0.8333, 0.235], ["C", 0.5, 0.3333, 0.235], ["C", 0.6667, 0.6667, 0.235], ["C", 0.8333, 0.0, 0.235], ["C", 0.6667, 0.1667, 0.235], ["C", 0.8333, 0.5, 0.235], ["C", 0.0, 0.8333, 0.235], ["C", 0.0, 0.3333, 0.235], ["H", 0.1667, 0.6667, 0.2585], ["H", 0.3333, 0.0, 0.2585], ["H", 0.1667, 0.1667, 0.2585], ["H", 0.3333, 0.5, 0.2585], ["H", 0.5, 0.8333, 0.2585], ["H", 0.5, 0.3333, 0.2585], ["H", 0.6667, 0.6667, 0.2585], ["H", 0.8333, 0.0, 0.2585], ["H", 0.6667, 0.1667, 0.2585], ["H", 0.8333, 0.5, 0.2585], ["H", 0.0, 0.8333, 0.2585], ["H", 0.0, 0.3333, 0.2585], ["Sr", 0.1207, 0.5079, 0.9288], ["O", 0.2898, 0.9759, 0.7351], ["O", 0.6662, 0.3494, 0.6375], ["O", 0.1573, 0.8278, 0.6358], ["Hf", 0.4899, 0.7511, 0.9306], ["O", 0.4807, 0.4852, 0.6395], ["O", 0.8669, 0.9916, 0.6949], ["O", 0.0287, 0.8547, 0.6899], ["Hf", 0.7254, 0.1678, 0.9371], ["Hf", 0.3538, 0.3518, 0.6717], ["Hf", 0.7268, 0.5088, 0.8172], ["O", 0.3262, 0.9739, 0.6829], ["O", 0.6882, 0.877, 0.8099], ["Hf", 0.7894, 0.9501, 0.8752], ["Hf", 0.1541, 0.787, 0.713], ["O", 0.4835, 0.3989, 0.889], ["O", 0.6788, 0.6427, 0.7887], ["O", 0.315, 0.0937, 0.9063], ["Sr", 0.6301, 0.5166, 0.7374], ["O", 0.7974, 0.1733, 0.7453], ["O", 0.1685, 0.1583, 0.6838], ["O", 0.6561, 0.8287, 0.9646], ["O", 0.9338, 0.7017, 0.8048], ["O", 0.8911, 0.2949, 0.9093], ["Hf", 0.4957, 0.8441, 0.6675], ["O", 0.6523, 0.7035, 0.91], ["O", 0.8616, 0.4271, 0.8049], ["O", 0.4067, 0.7969, 0.8085], ["O", 0.7227, 0.6309, 0.8524], ["O", 0.5209, 0.0168, 0.9637], ["O", 0.9804, 0.5084, 0.9643], ["O", 0.2839, 0.1739, 0.8441], ["Hf", 0.4453, 0.1982, 0.8729], ["O", 0.9913, 0.5648, 0.6961], ["O", 0.9259, 0.9132, 0.8434], ["O", 0.2285, 0.7282, 0.7581], ["O", 0.846, 0.1615, 0.6375], ["O", 0.5028, 0.4894, 0.9622], ["O", 0.119, 0.8212, 0.8556], ["Hf", 0.4964, 0.135, 0.7064], ["Sr", 0.1597, 0.5289, 0.6662], ["Hf", 0.9032, 0.3622, 0.7203], ["Hf", 0.7062, 0.2593, 0.7775], ["O", 0.7444, 0.9873, 0.9164], ["O", 0.5896, 0.01, 0.6986], ["O", 0.3278, 0.1748, 0.6377], ["Sr", 0.304, 0.3036, 0.9319], ["O", 0.5962, 0.0732, 0.7979], ["O", 0.7389, 0.6057, 0.6904], ["O", 0.3573, 0.6895, 0.6376], ["Sr", 0.3388, 0.3106, 0.7992], ["O", 0.4626, 0.3034, 0.7002], ["O", 0.5359, 0.1479, 0.7491], ["Hf", 0.0078, 0.6095, 0.7727], ["O", 0.1785, 0.8387, 0.9628], ["O", 0.9263, 0.8791, 0.9001], ["O", 0.5881, 0.8188, 0.864], ["Hf", 0.7921, 0.3178, 0.8741], ["O", 0.0056, 0.3038, 0.6927], ["Hf", 0.3981, 0.9378, 0.7707], ["Hf", 0.8089, 0.4901, 0.666], ["O", 0.0025, 0.747, 0.7453], ["O", 0.4117, 0.8698, 0.9159], ["O", 0.7216, 0.3168, 0.6961], ["O", 0.626, 0.2323, 0.9017], ["O", 0.6447, 0.3373, 0.8472], ["O", 0.821, 0.8992, 0.7542], ["Hf", 0.5082, 0.6856, 0.7968], ["O", 0.6641, 0.83, 0.6399], ["O", 0.5119, 0.9894, 0.638], ["O", 0.7676, 0.1124, 0.857], ["O", 0.8289, 0.6702, 0.6382], ["O", 0.9949, 0.0008, 0.964], ["Hf", 0.156, 0.9789, 0.828], ["O", 0.966, 0.4966, 0.6369], ["O", 0.6148, 0.778, 0.6957], ["O", 0.5101, 0.8147, 0.7518], ["Hf", 0.3393, 0.9828, 0.9393], ["O", 0.9902, 0.9865, 0.6382], ["Hf", 0.8534, 0.8555, 0.7965], ["O", 0.6792, 0.3061, 0.9631], ["Hf", 0.3067, 0.5976, 0.7352], ["O", 0.0625, 0.0274, 0.7925], ["O", 0.2897, 0.9827, 0.798], ["O", 0.5861, 0.3588, 0.7881], ["Hf", 0.5547, 0.9564, 0.8352], ["O", 0.3686, 0.5807, 0.903], ["Hf", 0.7916, 0.7912, 0.6717], ["Sr", 0.6888, 0.4864, 0.9307], ["O", 0.3113, 0.7295, 0.6998], ["O", 0.8299, 0.6947, 0.9627], ["Hf", 0.8336, 0.8614, 0.9405], ["O", 0.3245, 0.4787, 0.7009], ["O", 0.1611, 0.3498, 0.9631], ["O", 0.3934, 0.5254, 0.7658], ["O", 0.3435, 0.1498, 0.9642], ["Hf", 0.6987, 0.947, 0.728], ["Hf", 0.9834, 0.1553, 0.6655], ["Hf", 0.9268, 0.7371, 0.8709], ["O", 0.4463, 0.0288, 0.855], ["Hf", 0.1798, 0.9904, 0.6601], ["O", 0.3462, 0.6721, 0.9631], ["Hf", 0.5179, 0.5879, 0.8741], ["Sr", 0.0667, 0.0212, 0.7352], ["O", 0.8885, 0.5364, 0.8832], ["O", 0.1634, 0.3237, 0.6394], ["O", 0.827, 0.4553, 0.7509], ["O", 0.8431, 0.1598, 0.9672], ["O", 0.4435, 0.5418, 0.83], ["O", 0.0911, 0.4732, 0.7461]]}, "definitions": "The barrier for holes is the channel's valence edge less the insulator's, and that for electrons is the insulator's conduction edge less the channel's. By our own rule, the glass's valence edge passes over one filled level for every 20 anions, which in oxides usually puts it 0.2 to 0.7 eV under the highest, and with nitrogen can put it further. Its conduction edge passes over up to as many empty levels that are spread over fewer than ten atoms.", "run_times": ["r²SCAN and HSE06 on the channel's crystal (8 atoms): 8 s on 16 vCPUs (Intel Xeon).", "melt, quench and vibrations of the glass with PET-MAD, 6 runs (98 atoms): 1,876 to 2,606 s each on 4 vCPUs (AMD EPYC).", "r²SCAN relaxation of the glass in the DFT code, 6 runs (98 atoms): 123 to 429 s each on 16 vCPUs (AMD EPYC, Intel Xeon).", "levels of the glass in the DFT code, once with HSE06 and twice with dielectric-dependent PBE0, 6 runs (98 atoms): 647 to 1,351 s each on 16 vCPUs (AMD EPYC, Intel Xeon).", "melt and quench of the insulator on the channel with PET-MAD, 10 runs (278 atoms): 771 to 1,670 s each on 16 vCPUs (AMD EPYC, Intel Xeon).", "r²SCAN relaxation of the stack in the DFT code, 10 runs (374 atoms): 268 to 513 s each on 16 vCPUs (AMD EPYC, Intel Xeon)."]}